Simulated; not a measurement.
{"formula": "UO2(OH)2", "space_group": "Cmce", "property": "relaxed structure and formation energy", "method": {"name": "r²SCAN+rVV10", "program": "dft", "known_error": "On compounds of Pa to Cm in our tests, with or without rVV10, it missed over 50 measured formation enthalpies by 0.07 to 0.08 eV per atom and 147 volumes by 2.2% on average."}, "notes": ["A learned potential took the relaxation's first steps, and DFT finished it. No distortion of lower symmetry was looked for, except any that an order of spins or orbitals brings, so the crystal may be unstable against one.", "The values with spin–orbit coupling rest on a further run, with no atom moved. All the others leave it out. With Pa to Cm we haven't tested the coupling's effect on the formation energy against measurement, and it can differ much between functionals and between programs.", "The hull is built from a list of measured and predicted phases of these elements, in the same method. Most of those were relaxed by a learned potential and then loosely by DFT, which in a few left the potential's cell as it was.", "In our tests the cohesive energies of Th to Cm missed by up to 1 eV per atom.", "The formation energy leaves out zero-point energy, which matters with so much hydrogen.", "A label such as O1 counts that element's sites, in the structure's order.", "The formation energy is relative to α-U, O₂ molecules and H₂ molecules.", "Uranium has no stable isotope, so this crystal is radioactive.", "Where empty 5f levels set the gap, that in r²SCAN+rVV10 can be far narrower than a hybrid functional's, and we haven't tested it against measurement.", "With spin–orbit coupling a gap in r²SCAN+rVV10 is usually too narrow, so it needn't be nearer the real one than the gap without."], "values": {"formation_energy_eV_per_atom": -2.317, "energy_above_hull_meV_per_atom": 0, "cohesive_energy_eV_per_atom": 5.47, "band_gap_eV": 2.17, "gap_is_direct": true, "least_direct_gap_eV": 2.17, "density_g_per_cm3": 6.87, "volume_Å3_per_atom": 10.5, "magnetic_order": "none", "formation_energy_with_spin_orbit_eV_per_atom": -2.333, "band_gap_with_spin_orbit_eV": 1.93, "least_direct_gap_with_spin_orbit_eV": 1.93, "dimensions_of_bonding": 2, "is_polar": false, "nearest_neighbours_Å": {"O–H": 0.98, "U–O": 1.79}, "neighbours": {"U": "8 O (2 at 1.79, 4 at 2.45 and 2 at 2.50 Å, the nearest two 180° apart) [distorted UO₈ hexagonal bipyramid]", "O1": "1 H at 0.98 Å and 3 U (2 at 2.45 and 1 at 2.50 Å)", "O2": "1 H at 1.78 Å (bonded to another atom) and 1 U at 1.79 Å", "H": "1 O at 0.98 Å, facing 1 O at 1.78 Å (O–H···O 172°)"}, "lowest_mixture_of_other_formulas": [{"formula": "UO3", "space_group": "P2_12_12_1", "share_of_atoms": 0.571, "formation_energy_eV_per_atom": -3.24, "structure_is_from": "the Materials Project"}, {"formula": "H2O", "space_group": "R-3", "share_of_atoms": 0.429, "formation_energy_eV_per_atom": -1.067, "structure_is_from": "the Materials Project"}], "energy_above_that_mixture_meV_per_atom": -8}, "measured": ["Measured: density 6.73 g/cm³ (α).", "Measured: formation enthalpy -365.2 kcal/mol (α, 298 K).", "Measured: formation enthalpy -2.2714 eV/atom (α, orthorhombic, 298.15 K, average of solubility-derived and hydration-enthalpy-extrapolated values).", "Measured on UH2O4 (Pbca): volume 12.59 Å³/atom (diffraction)."], "structure": {"cell": {"a": 4.211, "b": 10.221, "c": 6.83}, "sites": [["U", "4a", 0, 0, 0], ["O", "8f", 0, 0.0707, 0.3501], ["O", "8f", 0, 0.1618, 0.9004], ["H", "8f", 0, 0.1665, 0.3548]], "relaxed_in": "r²SCAN+rVV10", "before_relaxation": {"source": "a calculated one from the Materials Project", "space_group": "Cmce", "cell": {"a": 4.257, "b": 10.407, "c": 6.953}, "sites": [["U", "4a", 0, 0, 0], ["O", "8f", 0, 0.0695, 0.3524], ["O", "8f", 0, 0.1625, 0.9052], ["H", "8f", 0, 0.1644, 0.366]]}}, "notes_on_the_results": {"notes": ["Through its 8 O, U shares edges with 6 U.", "The strongest bonds, judged by their lengths, form layers, and the shortest contact between those is O–H at 1.78 Å. Between atoms other than H it is O–O at 2.76 Å.", "Another structure of this formula, one from the Materials Project in space group Pbca, lies 13 meV per atom above the crystal.", "The relaxed crystal is itself among the listed phases, one from the Materials Project, and the Materials Project or the COD lists a sample in its space group.", "No moments survive from a start with parallel spins.", "The band gap is direct, at Γ. The conduction bands are as low at the zone-boundary point k = (0, 1, 0), to within 0.01 eV. Here k is in the reciprocal axes of the conventional cell."]}, "run_times": {"relaxation_and_ground_state": ["r²SCAN+rVV10 single point, 2 runs (14 atoms): 11 s (48 k-points) and 33 s (72 k-points, spin-polarised) on 4 vCPUs.", "r²SCAN+rVV10 relaxation, 2 runs (14 atoms): 13 s (300 k-points, 2 steps) and 30 s (72 k-points, 11 steps) on 16 vCPUs (AMD EPYC).", "r²SCAN+rVV10 single point with band energies (14 atoms, 72 k-points, bands at 81 k-points): 8 s on 16 vCPUs (AMD EPYC).", "r²SCAN+rVV10 single point with band energies (14 atoms, 72 k-points, bands at 17 k-points): 14 s on 4 vCPUs (AMD EPYC).", "r²SCAN+rVV10+SOC single point with band energies, 2 runs (14 atoms, 48 k-points): 25 s (bands at 12 k-points) and 68 s (with a search for the band edges over many further k-points) on 16 vCPUs (AMD EPYC).", "Together these used 42 vCPU-minutes."]}}